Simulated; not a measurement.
{"step": "CH3CH2I* → CH3CHI* + H*", "covered_by": "acac*, 3 in the cell, or 1.9 a nm²", "abbreviations": {"acac": "acetylacetonate, C5H7O2"}, "face": "Rh(111)", "about": "Part of a network of reactions for the thermal atomic layer deposition of Rh on itself. The slab was cut from the crystal at rev-vdW-DF2's lattice (a = 3.811 Å), and is 6.6 Å thick, with its lowest 50% of atoms held. In rev-vdW-DF2's tests of this slab with Cl, CO and an adatom, a finer k-mesh than the energies' moved an energy of adsorption by up to 0.01 eV (0.6%), a wider cell (where the site was the same) by 0.04 eV (2.1%), and more held layers by 0.06 eV (3.0%), where the percentages are of those energies' mean size. The clean slab has no moment in rev-vdW-DF2, but r²SCAN+rVV10 has a magnetic state that is 3 meV an atom lower, which isn't used.", "method": "Plane-wave PAW DFT in our DFT code. rev-vdW-DF2 made the structures and vibrations, from starts that learned potentials proposed, and r²SCAN+rVV10, optB88-vdW and RPBE are single points on those structures. optB88-vdW is close kin to rev-vdW-DF2, so their agreement shows little. RPBE has no dispersion, so it binds large fragments too weakly, to the slab and to each other. A star marks what is adsorbed. Energies are electronic, with no zero-point energy unless they say so. PET-MAD ran with D3 dispersion. The slab is Rh100, with its lowest 50 atoms held, in a cell of 1.57 nm² by 25 Å, with a dipole correction. Its k-mesh is 2×2 shifted for structures and 3×3 for energies, which are extrapolated from a Gaussian smearing of 0.2 eV. Each energy had a search for lower electronic states. rev-vdW-DF2's also tested for a magnet, and the other methods have spin only where it found one. In a bond or a structure the slab's atoms are marked (s) and the layer's (l), and z is from the slab's highest atom under the layer alone. Atoms count as bonded within 1.22 times the sum of their covalent radii plus 0.1 Å, and hollows of different stacking aren't told apart. Wavenumbers are with the slab held still, so by the reduced mass the stretch of a bond to one of its atoms is too low, by up to about half where that atom is much the lighter. The layer is held still too, so the stretch of a heavy atom's bond to one of its light atoms can be several times too low. The layer's copies are spectators, and whatever the equation names is added to them. Every structure has that same count, which stay whole on the slab but are arranged anew, and its energy is taken against the layer alone, as its own search arranged it, which needn't be the lowest way. What is added can squeeze the spectators into the rest of a small cell, which can cost more than on a wide face at this coverage. Only a metal atom that is added, bare or in a complex, may bond to spectators, and not if one of its ligands is their like. Any other bond to one counts as another species, and so as another step. Whether such a layer would form, or last at a process's temperature, isn't tested here. Each reactant and product is at its lowest found, in a cell of its own with the whole layer.", "the_layer_alone_in_rev-vdW-DF2": {"copies_by_their_bonds": {"C to 1 Rh (×3); O to 1 Rh; O to 2 Rh": 3}}, "search": "The learned potential PET-MAD began 18 scans and 40 guesses with the bonds half made, tried tops in 32 further arrangements of the spectators, and refined the lowest. DFT tried 2 of its lowest paths, and a lower one may exist. Moves between sites, of the spectators too, are taken to be faster than the step.", "known_errors": ["Against 15 barriers of small molecules on Ru, Rh, Ir and NiAl, derived from measurements (three are those of functionals that match molecular beams, one of them RPBE), the mean absolute error was 0.41 eV (46% of the mean size) in rev-vdW-DF2, 0.50 (55%) in r²SCAN+rVV10, 0.35 (39%) in optB88-vdW and 0.16 (18%) in RPBE. On average rev-vdW-DF2 put the 7 from the gas 0.56 eV (77%) too low, the 5 splittings on the surface 0.29 eV (31%) too low and the 3 recombinations 0.28 eV (22%) too high. In rev-vdW-DF2, 29 differences between them of over 0.2 eV (0.87 on average) were 58% off, and 86% had the right sign. So rev-vdW-DF2 missed our pass mark (0.2 eV and 25%, with differences under 50% off and 85% right in sign). RPBE met it. Trends between faces are barely tested. No measured case had a halogen, a precursor or a large ligand, or was on Mo or a silicide.", "That check is of clean faces. Among spectators only two values were checked, water's binding among O on Ru and CO's barrier to burning among O on Rh (with 0.44 of a layer, against the measured 0.5), and the mean absolute error was 0.18 eV (20% of the mean size) in rev-vdW-DF2, 0.33 (37%) in r²SCAN+rVV10, 0.18 (21%) in optB88-vdW and 0.27 (30%) in RPBE. These are too few for a pass.", "A lower arrangement may exist. A fragment that is no step's reactant has seldom had such a start.", "Of 161 random states and tops on covered faces, a search twice as long from another seed found one lower by over 0.1 eV for 29 (18%), by 1.12 eV at most, and only a higher one for 25. It found one for 1 of the 2 that had none.", "In 14 random cases with no spin in the narrower cells, VASP's r²SCAN+rVV10 gave the saddles' heights over their two ends within 0.008 eV of this program's on average (1.0% of their mean size), and 0.04 eV at worst."], "outcome": "The top is a saddle that was converged on DFT's forces, with a negative curvature along its mode. DFT relaxations from its two sides gave the structures before and after it. Those could stop at 0.05 eV/Å, so either may be a shelf and no true minimum.", "top_above_the_reactants_eV": {"covered": {"rev-vdW-DF2": 0.74, "r²SCAN+rVV10": 0.73, "optB88-vdW": 0.95, "RPBE": 1.07, "range": "0.34 eV, 39% of their mean size (0.22 eV without RPBE)"}}, "top_above_the_free_molecule_eV": {"covered": {"rev-vdW-DF2": -0.4, "r²SCAN+rVV10": -0.61, "optB88-vdW": -0.28, "RPBE": 1.29, "range": "1.90 eV, 295% of their mean size (0.33 eV without RPBE)", "signs": "differ, but only by RPBE's"}}, "top_above_the_products_eV": {"covered": {"rev-vdW-DF2": 0.68, "r²SCAN+rVV10": 0.76, "optB88-vdW": 0.82, "RPBE": 0.76, "range": "0.14 eV, 19% of their mean size (0.14 eV without RPBE)"}}, "reaction_energy_eV": {"covered": {"rev-vdW-DF2": 0.05, "r²SCAN+rVV10": -0.03, "optB88-vdW": 0.13, "RPBE": 0.31, "range": "0.34 eV, 262% of their mean size (0.16 eV without RPBE)", "signs": "too near zero to tell"}}, "rates": {"about": "By transition-state theory, at kT/h over the highest in free energy of the top and the two sides, with no tunnelling, diffusion or count of equivalent paths. Where two fragments meet, a constant is per site, and is to be multiplied by both coverages. The adsorbate's atoms vibrate harmonically on a rigid slab, with imaginary modes and those under 50 cm⁻¹ raised to that, which understates the entropy of what is loosely bound. They leave out the layer's own vibrations and the entropy of its arrangements.", "°C": [200, 300, 400], "forward": {"rev-vdW-DF2_zero_point_change_to_the_top_eV": -0.14, "rev-vdW-DF2_prefactor_over_the_top_at_300_°C_per_s": "8.6e+11", "log10_rate_constant_per_s": {"rev-vdW-DF2": [5.5, 6.7, 7.5], "r²SCAN+rVV10": [5.6, 6.7, 7.5], "optB88-vdW": [3.2, 4.7, 5.8], "RPBE": [2.0, 3.8, 5.0], "range": [3.6, 2.9, 2.5], "range_without_RPBE": [2.4, 2.0, 1.7]}}, "backward": {"rev-vdW-DF2_zero_point_change_to_the_top_eV": 0.01, "rev-vdW-DF2_prefactor_over_the_top_at_300_°C_per_s": "9.1e+12", "log10_rate_constant_per_s": {"rev-vdW-DF2": [5.6, 6.9, 7.8], "r²SCAN+rVV10": [4.7, 6.2, 7.2], "optB88-vdW": [4.1, 5.7, 6.8], "RPBE": [4.7, 6.2, 7.3], "range": [1.5, 1.2, 1.0], "range_without_RPBE": [1.5, 1.2, 1.0]}}, "from_the_gas": {"about": "Of an ideal gas that is trapped at every collision, and then either leaves or takes this step, on 15 sites a nm². It assumes a free way to where the path begins, which may be a ready hole in the layer, so the real chance may be orders of magnitude lower.", "collisions_per_site_and_s_at_10_Pa": [6500.0, 5900.0, 5400.0], "log10_chance_per_collision_if_the_way_in_is_free": {"rev-vdW-DF2": [-0.1, -0.3, -0.7], "r²SCAN+rVV10": [0.0, 0.0, 0.0], "optB88-vdW": [-0.7, -1.2, -1.6], "RPBE": [-17.3, -15.0, -13.3], "range": [17.3, 15.0, 13.3], "range_without_RPBE": [0.7, 1.2, 1.6]}}}, "in_rev-vdW-DF2": {"apart": {"CH3CH2I*": "I to 1 Rh", "CH3CHI*": "C to 1 Rh; I to 1 Rh", "H*": "H to 3 Rh"}, "along_the_path": {"before": {"eV_against_the_top_on_the_structures_mesh": -0.58, "parting_C5–H7_Å": 1.1, "bonded": "I to 2 Rh"}, "top": {"eV_against_the_top_on_the_structures_mesh": 0.0, "parting_C5–H7_Å": 1.32, "bonded": "C to 1 Rh; H to 1 Rh; I to 3 Rh"}, "after": {"eV_against_the_top_on_the_structures_mesh": -0.5, "parting_C5–H7_Å": 2.26, "bonded": "C to 1 Rh; H to 3 Rh; I to 3 Rh"}}, "at_the_top": {"bonds_to_the_slab_Å": {"C5–Rh(s)": [2.24], "H7–Rh(s)": [1.69], "I8–Rh(s)": [2.61, 2.69, 3.15]}, "own_bonds_Å": {"C1–H2": 1.1, "C1–H3": 1.1, "C1–H4": 1.1, "C1–C5": 1.51, "C5–H6": 1.1, "C5–H7": 1.32, "C5–I8": 2.32}, "bader_charge_e": 0.27, "bader_charges_e": {"C1": 0.01, "H2": 0.08, "H3": -0.0, "H4": 0.04, "C5": -0.23, "H6": 0.06, "H7": 0.04, "I8": 0.28}, "work_function_eV": {"the_layer_alone": 4.37, "with_it": 4.17}, "wavenumbers_cm-1": "323i 64 67 117 127 157 211 236 311 486 768 926 1002 1036 1125 1213 1360 1413 1439 1610 2917 2976 2979 3024", "to_the_nearest_spectators_Å": ["H2–O(l) 2.14", "I8–O(l) 3.13", "I8–O(l) 3.79"], "structure_Å": "C1 0.00 0.00 3.19; H2 -0.67 0.82 2.91; H3 -0.27 -0.37 4.19; H4 1.02 0.41 3.23; C5 -0.02 -1.12 2.17; H6 0.52 -2.02 2.50; H7 0.86 -0.75 1.26; I8 -2.12 -2.10 2.13; Rh(s) -0.22 -0.84 -0.04; Rh(s) -1.58 -3.22 -0.15; Rh(s) -2.96 -0.86 -0.11; O(l) -2.03 2.11 1.87; O(l) -5.03 -3.21 1.90; O(l) -2.73 -5.83 1.91"}}, "notes": ["Some of the clean face's values are from a cell of another width.", "The clean face's top is no saddle.", "In RPBE the reactant lies above the free molecule at this structure, so barriers and rates from that state mean little there."], "doubts": ["The barrier to getting through the layer from the gas has no estimate here, and may be what limits this step."], "run_times": ["a search for a fragment's layers with the learned potential PET-MAD (226 atoms): 5,466 s on 16 vCPUs (AMD EPYC).", "anneals by molecular dynamics, and relaxations with a learned potential, and not DFT (142 atoms): 129 s on one shared H100.", "relaxations with a learned potential, and not DFT (142 atoms): 2 s on one shared H100.", "rev-vdW-DF2 relaxation of a slab in our DFT code, 4 runs (142 atoms): 173 to 250 s each on 16 vCPUs (AMD EPYC).", "a run of our DFT code that needed more memory (142 atoms): 953 s on 16 vCPUs (AMD EPYC).", "rev-vdW-DF2 single point on a slab in our DFT code, with a search for lower electronic states (142 atoms): 484 s on 32 vCPUs (AMD EPYC).", "a search for a fragment's poses with the learned potential PET-MAD (108 atoms): 525 s on 16 vCPUs (Intel Xeon).", "a search for a step's saddles with the learned potential PET-MAD, 2 runs (108 to 150 atoms): 3,462 to 3,937 s each on 16 vCPUs (Intel Xeon).", "a search for a fragment's poses among spectators with the learned potential PET-MAD (150 atoms): 650 s on 16 vCPUs (Intel Xeon).", "rev-vdW-DF2 search for a saddle and its ends in our DFT code, with the learned potential PET-MAD choosing the steps (150 atoms): 10,507 s on 16 vCPUs (Intel Xeon).", "rev-vdW-DF2 single point on a slab in our DFT code, with a search for lower electronic states, 3 runs (142 to 150 atoms): 87 to 2,142 s each on 16 vCPUs (AMD EPYC, Intel Xeon).", "r²SCAN+rVV10 single point on a slab in our DFT code, with a search for lower electronic states, 2 runs (142 to 150 atoms): 516 to 777 s each on 16 vCPUs (AMD EPYC, Intel Xeon).", "optB88-vdW single point on a slab in our DFT code, with a search for lower electronic states, 2 runs (142 to 150 atoms): 128 to 153 s each on 16 vCPUs (AMD EPYC).", "RPBE single point on a slab in our DFT code, with a search for lower electronic states, 2 runs (142 to 150 atoms): 143 to 172 s each on 16 vCPUs (AMD EPYC, Intel Xeon).", "rev-vdW-DF2 force constants of an adsorbate by finite differences in our DFT code, 2 runs (150 atoms): 1,276 to 3,038 s each on 16 vCPUs (Intel Xeon)."]}